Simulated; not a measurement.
{"series": "surface segregation, as the crystal changes (dopant: Te; face: (110); cover: H)", "what_changes": "the crystal", "about": "These values are gathered from the members' own records, and the series may have further members that aren't given here. A pair of members is compared in the methods that have both. The methods disagree on it if two put it in opposite orders, each by more than any stated margin, and it's otherwise too close to tell if one is within that margin. Signs are counted likewise. A percentage is null where the mean size is within the margin. Agreement between methods doesn't show that they're right.", "quantities": [{"quantity": "the segregation energy from a deep layer to the lowest site in the outermost layer of the atoms that it replaces, with any cover left in place, in eV", "methods_and_checks": ["Plane-wave PAW DFT on slabs in the DFT code, with no zero-point terms. The structures were relaxed with r²SCAN+rVV10, and any other method is a single point on those. This sort of step missed our check against measurements. Against 6 measured segregation enthalpies on Si(001) and Ge(001), r²SCAN+rVV10 was off by 0.29 eV on average (53% of their mean size), and too low in 4. On the same structures the error was 0.30 eV (53%) in HSE06-D3(BJ), 0.26 eV (47%) in rev-vdW-DF2, 0.28 eV (51%) in RPBE. Of 9 differences over 0.3 eV between those cases, r²SCAN+rVV10 had the right sign in 8, and was off by 0.39 eV (72%) on average. The references are all one laboratory's, from growth that may not have reached equilibrium, and no compound was checked. RPBE has no dispersion term, so can put a state that dispersion binds, as it does a large adsorbed molecule, far too high. The methods' agreement is therefore also counted without it. "], "members": [{"member": "Ge", "note": "Its own record lists a doubt.", "r²SCAN+rVV10": -1.3, "HSE06-D3(BJ)": -1.36, "rev-vdW-DF2": -1.14, "RPBE": -1.24}, {"member": "Si", "note": "Its own record lists a doubt.", "r²SCAN+rVV10": 0.98, "HSE06-D3(BJ)": 0.92, "rev-vdW-DF2": 0.96, "RPBE": 1.01}], "agreement": {"margin": 0.03, "all methods but RPBE": {"on_each_member's_sign": {"agree": 2, "disagree": 0}, "on_each_pair's_order": {"agree": 1, "disagree": 0}}, "all methods": {"on_each_member's_sign": {"agree": 2, "disagree": 0}, "on_each_pair's_order": {"agree": 1, "disagree": 0}}, "HSE06-D3(BJ) against r²SCAN+rVV10": {"on_each_member's_sign": {"agree": 2, "disagree": 0}, "on_each_pair's_order": {"agree": 1, "disagree": 0}, "mean_difference": -0.06, "mean_absolute_difference_as_percent_of_the_mean_size": 5.3, "mean_absolute_difference_in_changes_between_members_as_percent_of_their_mean_size": 0.0}, "rev-vdW-DF2 against r²SCAN+rVV10": {"on_each_member's_sign": {"agree": 2, "disagree": 0}, "on_each_pair's_order": {"agree": 1, "disagree": 0}, "mean_difference": 0.07, "mean_absolute_difference_as_percent_of_the_mean_size": 7.9, "mean_absolute_difference_in_changes_between_members_as_percent_of_their_mean_size": 7.9}, "RPBE against r²SCAN+rVV10": {"on_each_member's_sign": {"agree": 2, "disagree": 0}, "on_each_pair's_order": {"agree": 1, "disagree": 0}, "mean_difference": 0.045, "mean_absolute_difference_as_percent_of_the_mean_size": 3.9, "mean_absolute_difference_in_changes_between_members_as_percent_of_their_mean_size": 1.3}}}, {"quantity": "the segregation energy from a deep layer to the lowest site in the second outermost layer of the atoms that it replaces, with any cover left in place, in eV", "methods_and_checks": ["Plane-wave PAW DFT on slabs in the DFT code, with no zero-point terms. The structures were relaxed with r²SCAN+rVV10, and any other method is a single point on those. This sort of step missed our check against measurements. Against 6 measured segregation enthalpies on Si(001) and Ge(001), r²SCAN+rVV10 was off by 0.29 eV on average (53% of their mean size), and too low in 4. On the same structures the error was 0.30 eV (53%) in HSE06-D3(BJ), 0.26 eV (47%) in rev-vdW-DF2, 0.28 eV (51%) in RPBE. Of 9 differences over 0.3 eV between those cases, r²SCAN+rVV10 had the right sign in 8, and was off by 0.39 eV (72%) on average. The references are all one laboratory's, from growth that may not have reached equilibrium, and no compound was checked. RPBE has no dispersion term, so can put a state that dispersion binds, as it does a large adsorbed molecule, far too high. The methods' agreement is therefore also counted without it. "], "members": [{"member": "Ge", "note": "Its own record lists a doubt.", "r²SCAN+rVV10": -0.98, "HSE06-D3(BJ)": -1.06, "rev-vdW-DF2": -0.93, "RPBE": -1.05}, {"member": "Si", "note": "Its own record lists a doubt.", "r²SCAN+rVV10": -0.17, "HSE06-D3(BJ)": -0.2, "rev-vdW-DF2": -0.22, "RPBE": -0.3}], "agreement": {"margin": 0.03, "all methods but RPBE": {"on_each_member's_sign": {"agree": 2, "disagree": 0}, "on_each_pair's_order": {"agree": 1, "disagree": 0}}, "all methods": {"on_each_member's_sign": {"agree": 2, "disagree": 0}, "on_each_pair's_order": {"agree": 1, "disagree": 0}}, "HSE06-D3(BJ) against r²SCAN+rVV10": {"on_each_member's_sign": {"agree": 2, "disagree": 0}, "on_each_pair's_order": {"agree": 1, "disagree": 0}, "mean_difference": -0.055, "mean_absolute_difference_as_percent_of_the_mean_size": 9.6, "mean_absolute_difference_in_changes_between_members_as_percent_of_their_mean_size": 6.2}, "rev-vdW-DF2 against r²SCAN+rVV10": {"on_each_member's_sign": {"agree": 2, "disagree": 0}, "on_each_pair's_order": {"agree": 1, "disagree": 0}, "mean_difference": 0.0, "mean_absolute_difference_as_percent_of_the_mean_size": 8.7, "mean_absolute_difference_in_changes_between_members_as_percent_of_their_mean_size": 12.3}, "RPBE against r²SCAN+rVV10": {"on_each_member's_sign": {"agree": 2, "disagree": 0}, "on_each_pair's_order": {"agree": 1, "disagree": 0}, "mean_difference": -0.1, "mean_absolute_difference_as_percent_of_the_mean_size": 17.4, "mean_absolute_difference_in_changes_between_members_as_percent_of_their_mean_size": 7.4}}}, {"quantity": "the segregation energy from a deep layer to a bare top site, whose covering atom goes to the gas as half a molecule, in eV", "methods_and_checks": ["Plane-wave PAW DFT on slabs in the DFT code, with no zero-point terms. The structures were relaxed with r²SCAN+rVV10, and any other method is a single point on those. This sort of step missed our check against measurements. Against 6 measured segregation enthalpies on Si(001) and Ge(001), r²SCAN+rVV10 was off by 0.29 eV on average (53% of their mean size), and too low in 4. On the same structures the error was 0.30 eV (53%) in HSE06-D3(BJ), 0.26 eV (47%) in rev-vdW-DF2, 0.28 eV (51%) in RPBE. Of 9 differences over 0.3 eV between those cases, r²SCAN+rVV10 had the right sign in 8, and was off by 0.39 eV (72%) on average. The references are all one laboratory's, from growth that may not have reached equilibrium, and no compound was checked. RPBE has no dispersion term, so can put a state that dispersion binds, as it does a large adsorbed molecule, far too high. The methods' agreement is therefore also counted without it. "], "members": [{"member": "Ge", "note": "Its own record lists a doubt.", "r²SCAN+rVV10": -1.75, "HSE06-D3(BJ)": -1.77, "rev-vdW-DF2": -1.53, "RPBE": -1.73}, {"member": "Si", "note": "Its own record lists a doubt. The program warned of one of its states in HSE06-D3(BJ).", "r²SCAN+rVV10": -1.34, "HSE06-D3(BJ)": -1.32, "rev-vdW-DF2": -1.24, "RPBE": -1.34}], "agreement": {"margin": 0.03, "all methods but RPBE": {"on_each_member's_sign": {"agree": 2, "disagree": 0}, "on_each_pair's_order": {"agree": 1, "disagree": 0}}, "all methods": {"on_each_member's_sign": {"agree": 2, "disagree": 0}, "on_each_pair's_order": {"agree": 1, "disagree": 0}}, "HSE06-D3(BJ) against r²SCAN+rVV10": {"on_each_member's_sign": {"agree": 2, "disagree": 0}, "on_each_pair's_order": {"agree": 1, "disagree": 0}, "mean_difference": 0.0, "mean_absolute_difference_as_percent_of_the_mean_size": 1.3, "mean_absolute_difference_in_changes_between_members_as_percent_of_their_mean_size": 9.8}, "rev-vdW-DF2 against r²SCAN+rVV10": {"on_each_member's_sign": {"agree": 2, "disagree": 0}, "on_each_pair's_order": {"agree": 1, "disagree": 0}, "mean_difference": 0.16, "mean_absolute_difference_as_percent_of_the_mean_size": 10.4, "mean_absolute_difference_in_changes_between_members_as_percent_of_their_mean_size": 29.3}, "RPBE against r²SCAN+rVV10": {"on_each_member's_sign": {"agree": 2, "disagree": 0}, "on_each_pair's_order": {"agree": 1, "disagree": 0}, "mean_difference": 0.01, "mean_absolute_difference_as_percent_of_the_mean_size": 0.6, "mean_absolute_difference_in_changes_between_members_as_percent_of_their_mean_size": 4.9}}}]}